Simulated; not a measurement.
{"formula": "Ag2Ga3Al", "space_group": "C2/m", "property": "electric field gradients and quadrupole couplings", "method": {"name": "r²SCAN", "program": "dft", "known_error": "In our tests on 74 crystals, 83 quadrupole couplings of various elements lay typically 10% from the measured ones, and within 25% four times in five, though small ones can be far off."}, "notes": ["The gradients are for atoms at rest. Vzz is the tensor's principal value of largest size. A coupling is the size of eQVzz/h, for the isotope's tabulated quadrupole moment Q (Stone, IAEA, INDC(NDS)-0833, 2021). A site's number counts its element's sites in the structure's order."], "values": {"sites": {"Ag1": {"Vzz_1e21_V_per_m2": 2.85, "asymmetry": 0.21}, "Ag2": {"Vzz_1e21_V_per_m2": 3.7, "asymmetry": 0.75}, "Ga1": {"Vzz_1e21_V_per_m2": 5.24, "asymmetry": 0.64, "isotope": "69Ga", "quadrupole_coupling_size_MHz": 21.7, "highest_NQR_line_MHz": 11.6}, "Ga2": {"Vzz_1e21_V_per_m2": 5.89, "asymmetry": 0.59, "isotope": "69Ga", "quadrupole_coupling_size_MHz": 24.3, "highest_NQR_line_MHz": 12.9}, "Ga3": {"Vzz_1e21_V_per_m2": -6.88, "asymmetry": 0.57, "isotope": "69Ga", "quadrupole_coupling_size_MHz": 28.4, "highest_NQR_line_MHz": 15.0}, "Al": {"Vzz_1e21_V_per_m2": 1.45, "asymmetry": 0.7, "Vzz_axis": "along b", "isotope": "27Al", "quadrupole_coupling_size_MHz": 5.13, "highest_NQR_line_MHz": 1.42}}}, "structure": {"cell": {"a": 19.853, "b": 3.373, "c": 6.651, "beta": 104.65}, "sites": [["Ag", "4i", 0.0743, 0, -0.001], ["Ag", "4i", 0.3081, 0, 1.0036], ["Ga", "4i", 0.0313, 0, 0.3441], ["Ga", "4i", 0.2523, 0, 0.3328], ["Ga", "4i", 0.4145, 0, 0.3348], ["Al", "4i", 0.3596, 0, 0.6652]], "relaxed_in": "r²SCAN", "starting_structure": "a calculated one from the Alexandria database"}, "ground_state": {"method": "r²SCAN", "program": "dft", "energy_above_hull_meV_per_atom": 100, "magnetic_order": "none"}, "notes_on_the_results": {"notes": ["By Löwdin's projections, Al's p orbital along the axis of Vzz holds 0.63 electrons, and the two across it 0.74 each on average. These counts move charge from anions to cations, so they compare only between sites with like neighbours, and to about 0.03 electron. In our tests an imbalance of under 0.2 electron followed the gradient poorly.", "At Ag1, Ag2, Ga1, Ga2 and Ga3, a coarser mesh of k-points may change the gradient by up to a quarter, or by 0.04 × 10²¹ V/m² where it is small."]}, "run_times": {"this_property": ["r²SCAN single point with electric field gradients, 2 runs (12 atoms): 18 s (480 k-points) and 25 s (960 k-points) on 16 vCPUs (Intel Xeon).", "r²SCAN single point (12 atoms, 480 k-points): 24 s on 16 vCPUs (Intel Xeon).", "Together these used 18 vCPU-minutes."]}}